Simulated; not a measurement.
{"formula": "Rb2Rh(CO3)2", "space_group": "C2/m", "property": "magnetic ground state among collinear orders", "method": {"name": "r²SCAN", "program": "dft", "known_error": "On insulators without a U in our tests, it told rightly whether a magnet has a net moment or is an antiferromagnet in 124 of 135, missed measured ordered moments by 0.4 μB on average, and gave an order to 9 of 22 that really have none. Its competing phases and elements may have used any of our builds. Put on one zero, their energies agreed within 0.13 meV per atom in nine of ten, but about one magnetic run in fifty ended in another state."}, "notes": ["The moments are spins alone, and a site's is that within a sphere whose radius is about 0.4 of its atom's shortest bond. That holds only a third to three quarters of a 4d or 5d ion's spin."], "caution": "Some of these results are doubtful; see the notes after them.", "structure": {"cell": {"a": 11.787, "b": 5.036, "c": 6.478, "beta": 116.07}, "sites": [["Rb", "4i", 0.19, 0, 0.6972], ["Rh", "2a", 0, 0, 0], ["C", "4i", 0.5042, 0, 0.7818], ["O", "4i", 0.3801, 0, 0.1606], ["O", "8j", 0.0617, 0.2803, 0.2532]], "relaxed_in": "r²SCAN", "starting_structure": "a calculated one from the Alexandria database"}, "values": {"magnetic_order": "antiferromagnetic", "kind_of_order_is_decided_in_this_method": true, "net_moment_μB_per_formula_unit": 0.0, "site_moments_μB": {"Rh": [0.6, -0.6]}, "list_of_orders": [{"order": "the ground state's order (spins opposed in all of the Rh–Rh pairs at 5.04 Å, half at 6.41 Å and none at 6.48 Å)", "energy_meV_per_magnetic_atom": -9.1}, {"order": "spins opposed in all of the Rh–Rh pairs at 5.04 Å, half at 6.41 Å and all at 6.48 Å", "energy_meV_per_magnetic_atom": -9.1}, {"order": "parallel spins", "energy_meV_per_magnetic_atom": 0}, {"order": "spins opposed in none of the Rh–Rh pairs at 5.04 Å, none at 6.41 Å and all at 6.48 Å", "energy_meV_per_magnetic_atom": 0.0}]}, "ground_state": {"method": "r²SCAN", "program": "dft", "energy_above_hull_meV_per_atom": 68}, "notes_on_the_results": {"notes": ["By their coarse meshes of k-points, the list's energies can be several meV off.", "Spins are opposed in all of the Rh–Rh pairs at 5.04 Å and in half at 6.41 Å. The spins form alternating (110) layers, 4.5 Å apart.", "This is the lowest state found from seven collinear starts. The list's distances and energies, per Rh, are from rougher runs with fewer k-points, on the structure relaxed from parallel spins. With the full k-points, and relaxed only where that promised a gain, this state lies 9.1 meV per Rh below parallel spins. Relaxing this order promised next to no gain, so its structure is the one to which the parallel start relaxed. The list leaves out further states, from 0.0 up.", "Without a U, the gap in r²SCAN of a compound with moments on an open d shell can be several times too narrow.", "The ground state leaves out spin–orbit coupling, which is strong on Rh, and can change or remove the moments, and with them the order and any gap."]}}